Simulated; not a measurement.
{"formula": "Ba2TaVO6", "space_group": "I4/mmm", "property": "phonon spectrum", "method": {"name": "harmonic phonons by finite displacements in r²SCAN+U", "program": "The DFT code for the forces and phonopy 4.13 for the interpolation, with our own scripts for the force constants and sums", "known_error": "In our tests of r²SCAN on magnetic insulators, mostly with a U, the highest optical frequency at Γ, without any longitudinal shift, was typically 1% from the measured one and at worst 35% (17 crystals), and the entropy, which lacks the spins' part, up to 22% too low (4)."}, "notes": ["The force constants are from frozen waves at 4 distinct wavevectors, on a superlattice that is at least 11 Å across.", "The LO–TO splitting is from Born charges and ε∞ found by perturbation theory with PBEsol+U, on the crystal as relaxed in PBEsol+U, with a U of 2.4 eV on V, so the longitudinal modes and the highest frequency are less sure than the rest.", "The sums over the modes are given whether or not the crystal survives to each temperature, and leave out anharmonicity, thermal expansion and the spins' part.", "An instability between the calculated wavevectors could be missed, as could a weak one to a uniform strain.", "The Debye temperature is that of a Debye spectrum with the same mean frequency, and can lie far from the usual one, which rests on the sound waves.", "The dispersion's lines are in the reciprocal axes of the conventional cell, and run from Γ up to the wave that doubles the primitive cell. A point with * is interpolated, which is least sure for the lowest branches, and can make a real mode imaginary. At ζ = 0 the longitudinal modes have their shift for that direction.", "Wavevectors q are in the reciprocal axes of the conventional cell.", "The values leave out spin–orbit coupling.", "The remaining notes are on the crystal's structure and ground state.", "In our tests on oxides, the gap in r²SCAN with a U missed measured ones by 0.5 eV on average, and was about as often too wide as too narrow.", "r²SCAN+U can choose the wrong magnetic order, or give one to a crystal that really has none.", "With a U, an order of the d orbitals can distort a crystal far more than it really does."], "caution": "Some of these results are doubtful; see the notes after them.", "structure": {"cell": {"a": 5.687, "c": 8.227}, "sites": [["Ba", "4d", 0, 0.5, 0.25], ["Ta", "2a", 0, 0, 0], ["V", "2b", 0, 0, 0.5], ["O", "4e", 0, 0, 0.2422], ["O", "8h", 0.2492, 0.2492, 0]], "relaxed_in": "r²SCAN+U (U = 1 eV on V)", "starting_structure": "a calculated one from the Alexandria database"}, "values": {"has_imaginary_modes": false, "highest_frequency_cm-1": 791, "optical_frequencies_at_gamma_cm-1": [126, 126, 126, 141, 141, 147, 156, 166, 166, 225, 225, 284, 294, 294, 308, 321, 321, 325, 413, 413, 427, 514, 514, 516, 521, 574, 791], "frequencies_at_zone_boundary_cm-1": {"q = (1/2, 0, 1/2)": [85, 87, 101, 107, 109, 119, 165, 165, 182, 206, 212, 233, 243, 272, 279, 295, 305, 332, 342, 360, 394, 400, 438, 468, 495, 522, 543, 562, 716, 769], "q = (1/2, 1/2, 0)": [95, 95, 101, 101, 102, 134, 139, 152, 153, 190, 242, 245, 253, 286, 306, 317, 319, 323, 352, 363, 382, 385, 450, 464, 480, 486, 500, 572, 716, 762], "q = (0, 0, 1)": [96, 96, 98, 98, 105, 143, 143, 155, 158, 175, 230, 230, 237, 262, 262, 283, 283, 333, 364, 364, 385, 385, 458, 464, 502, 502, 505, 526, 690, 782]}, "dispersion_cm-1": {"(ζ, 0, 0)": {"ζ = 0": [0, 0, 0, 126, 126, 126, 141, 145, 147, 156, 166, 166, 225, 284, 285, 294, 308, 312, 321, 325, 413, 413, 427, 437, 514, 516, 521, 574, 666, 791], "ζ = 1/2*": [80, 88, 100, 109, 112, 126, 157, 168, 178, 210, 214, 225, 249, 271, 272, 311, 319, 325, 337, 354, 389, 399, 447, 460, 495, 513, 543, 558, 725, 773], "ζ = 1": [96, 96, 98, 98, 105, 143, 143, 155, 158, 175, 230, 230, 237, 262, 262, 283, 283, 333, 364, 364, 385, 385, 458, 464, 502, 502, 505, 526, 690, 782]}, "(ζ, ζ, 0)": {"ζ = 0": [0, 0, 0, 126, 126, 126, 141, 145, 147, 156, 166, 166, 225, 284, 285, 294, 308, 312, 321, 325, 413, 413, 427, 437, 514, 516, 521, 574, 666, 791], "ζ = 1/4*": [72, 74, 114, 114, 114, 114, 142, 150, 167, 178, 210, 211, 260, 272, 298, 303, 303, 311, 328, 329, 410, 415, 432, 454, 506, 509, 513, 576, 704, 782], "ζ = 1/2": [95, 95, 101, 101, 102, 134, 139, 152, 153, 190, 242, 245, 253, 286, 306, 317, 319, 323, 352, 363, 382, 385, 450, 464, 480, 486, 500, 572, 716, 762]}, "(0, 0, ζ)": {"ζ = 0": [0, 0, 0, 126, 126, 126, 141, 141, 156, 158, 166, 166, 225, 225, 292, 294, 294, 308, 321, 321, 413, 413, 427, 440, 514, 514, 521, 574, 641, 791], "ζ = 1/2*": [62, 62, 103, 116, 116, 116, 141, 141, 165, 166, 207, 207, 235, 235, 257, 301, 301, 320, 323, 323, 409, 409, 446, 453, 508, 508, 523, 539, 669, 784], "ζ = 1": [96, 96, 98, 98, 105, 143, 143, 155, 158, 175, 230, 230, 237, 262, 262, 283, 283, 333, 364, 364, 385, 385, 458, 464, 502, 502, 505, 526, 690, 782]}}, "density_of_states": {"bin_width_cm-1": 40, "percent_of_modes": [0, 2, 15, 8, 7, 7, 8, 10, 9, 5, 3, 6, 7, 4, 2, 0, 0, 3, 0, 3]}, "mean_frequency_cm-1": 314, "mean_frequency_by_element_cm-1": {"Ba": 117, "Ta": 182, "V": 284, "O": 407}, "debye_temperature_of_the_mean_frequency_K": 602, "widest_gap_cm-1": 65, "branch_groups": [{"branches": 24, "range_cm-1": [0, 470], "kinetic_energy_percent": {"O": 50, "Ba": 25, "V": 12, "Ta": 12}}, {"branches": 4, "range_cm-1": [478, 576], "kinetic_energy_percent": {"O": 98}}, {"branches": 1, "range_cm-1": [641, 726], "kinetic_energy_percent": {"O": 96}}, {"branches": 1, "range_cm-1": [756, 791], "kinetic_energy_percent": {"O": 99}}], "zero_point_energy_meV_per_atom": 58.4, "vibrational_free_energy_meV_per_atom": {"50 K": 58, "100 K": 56, "200 K": 46, "298 K": 27, "600 K": -68, "1000 K": -250}, "vibrational_entropy_J_per_K_mol_atoms": {"50 K": 1.4, "100 K": 5.6, "200 K": 14.5, "298 K": 21.9, "600 K": 37.4, "1000 K": 49.6}, "isochoric_heat_capacity_J_per_K_mol_atoms": {"50 K": 3.5, "100 K": 9.1, "200 K": 16.6, "298 K": 20.1, "600 K": 23.5, "1000 K": 24.4}, "isochoric_specific_heat_at_298_K_J_per_g_K": 0.334, "mean_on_site_force_constant_N_per_m": {"Ba": 125, "Ta": 468, "V": 266, "O": 181}, "rms_displacement_along_one_axis_at_298_K_Å": {"Ba": 0.071, "Ta": 0.051, "V": 0.056, "O": 0.076}, "rms_displacement_along_one_axis_at_0_K_Å": {"Ba": 0.034, "Ta": 0.026, "V": 0.036, "O": 0.056}, "rms_displacement_by_axis_at_298_K_Å": {"Ba": {"c": 0.071, "perpendicular to c": 0.071}, "Ta": {"c": 0.051, "perpendicular to c": 0.051}, "V": {"c": 0.056, "perpendicular to c": 0.057}, "O": {"c": 0.076, "perpendicular to c": 0.075}}}, "ground_state": {"method": "r²SCAN+U", "program": "dft", "energy_above_hull_meV_per_atom": 0, "magnetic_order": "antiferromagnetic"}, "notes_on_the_results": {"notes": ["The optical frequencies at Γ are without the shift of the longitudinal modes, which takes none above the highest.", "The zone's boundary is listed only where a wave doubles the cell. The softest mode there has 72% of its kinetic energy on Ba and 23% on Ta, and moves the atoms mostly perpendicular to c. Ba moves furthest.", "The forces are those of its calculated antiferromagnetic order at 0 K.", "Its d or f orbitals are ordered, and how its modes split depends on which of their states the search found.", "The remaining notes are on the crystal's structure and ground state.", "The crystal's relaxation began in space group Fm-3m with 10 atoms in the primitive cell, and didn't keep that symmetry.", "The lowest calculated mixture of competing phases rests on the fitted energy of V, with which that metal's compounds are usually off by 0.1 eV for each of its atoms, and seldom by over 0.3. Alloys and other metal-rich compounds of V are left out in r²SCAN+U, and one of them might lower the mixture.", "Against the structure on which the magnetic orders were first compared, the lowest one's relaxation strains the crystal by up to 1.6%."]}, "run_times": {"this_property": ["r²SCAN+U single point, 30 runs (spin-polarised): from 20 s (20 atoms, 256 k-points) to 4.3 min (40 atoms, 128 k-points) on 16 vCPUs, summing to 63 min.", "PBEsol+U single point, 6 runs (20 atoms, spin-polarised): from 9 s (36 k-points, light settings) to 25 s (256 k-points) on 4 vCPUs (AMD EPYC), summing to 85 s.", "PBEsol+U search for the lowest filling of the orbitals, 2 runs (20 atoms, spin-polarised, light settings): 6 s (18 k-points) and 36 s (8 k-points) on 4 vCPUs (AMD EPYC).", "PBEsol+U relaxation (20 atoms, 64 k-points, spin-polarised, 6 steps): 15 s on 16 vCPUs (AMD EPYC).", "PBEsol+U single point with band energies, 2 runs (20 atoms, 150 k-points, spin-polarised): 13 s (bands at 23 k-points) and 15 s (bands at 79 k-points) on 16 vCPUs (AMD EPYC).", "PBEsol+U single point with band energies (20 atoms, 150 k-points, bands at 6 k-points, spin-polarised): 21 s on 4 vCPUs (AMD EPYC).", "PBEsol+U DFPT permittivity and Born charges with their ground state (20 atoms, 150 k-points, further k-points of its own for the field's response, spin-polarised): 83 s on 16 vCPUs (AMD EPYC).", "phonopy, phonon spectrum and thermal properties from given force constants (10 atoms): 3 s on 4 vCPUs (AMD EPYC).", "phonopy, phonon density of states from given force constants (10 atoms): 2 s on 4 vCPUs (AMD EPYC).", "phonopy, phonon dispersion from given force constants (10 atoms): 2 s on 4 vCPUs (AMD EPYC).", "Together these used 17 vCPU-hours."]}}